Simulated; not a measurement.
{"formula": "Cs2Ce2SnS6", "space_group": "C2/m", "property": "effective masses", "method": {"name": "r²SCAN+rVV10 without spin–orbit coupling or phonons, as the bare bands' conductivity masses, averaged over each edge's carriers at 300 K", "program": "The DFT code and BoltzTraP2 26.3.1"}, "notes": ["A carrier's mass is the harmonic mean over directions.", "The distance to the next band is the least at one k-point, among the states within 0.1 eV of the edge.", "A density-of-states mass gives the effective density of states at 300 K, and can lie under the conductivity mass where a band isn't parabolic.", "Spin–orbit coupling on its heavy atoms can change the masses markedly.", "Values are capped at 50 mₑ. A heavier mass is only rough, and the interpolation's noise can make it far too light.", "Coordinates of k are in the reciprocal axes of the conventional cell.", "The remaining notes are on the crystal's structure and ground state.", "r²SCAN leaves the 4f electron of trivalent Ce at the Fermi level, which can make an insulator a metal. A partly filled 4f shell has several states in r²SCAN, and a calculation can end in one that is up to 0.1 eV per atom above the lowest."], "caution": "Some of these results are doubtful; see the notes after them.", "structure": {"cell": {"a": 7.143, "b": 12.38, "c": 8.352, "beta": 105.47}, "sites": [["Cs", "4g", 0, 0.1607, 0], ["Ce", "4h", 0, 0.3341, 0.5], ["Sn", "2c", 0, 0, 0.5], ["S", "4i", 0.2896, 0, 0.3213], ["S", "8j", 0.2284, 0.1742, 0.678]], "relaxed_in": "r²SCAN+rVV10", "starting_structure": "a calculated one from the Alexandria database"}, "values": {"electron_mass_mₑ": "over 50", "electron_masses_by_direction_mₑ": {"along a": "over 50", "along b": "over 50", "normal to the ab plane": "over 50"}, "electron_density_of_states_mass_mₑ": 25, "effective_density_of_conduction_states_at_300_K_per_cm3": 3.1e+21, "conduction_bottom_at": "zone-boundary point k = (0, 0, 0.5)", "distance_to_the_next_conduction_band_eV": 0.0, "hole_mass_mₑ": 4.3, "hole_masses_by_direction_mₑ": {"along a": 2.6, "along b": 3.2, "normal to the ab plane": "over 50"}, "hole_density_of_states_mass_mₑ": 5.9, "effective_density_of_valence_states_at_300_K_per_cm3": 3.6e+20, "valence_top_at": "near k = (0.04, 0, 0.2)", "distance_to_the_next_valence_band_eV": 1.16}, "ground_state": {"method": "r²SCAN+rVV10", "program": "dft", "energy_above_hull_meV_per_atom": 89, "magnetic_order": "none"}, "notes_on_the_results": {"notes": ["The conduction band comes within 0.02 eV of its bottom at a point near k = (0.04, 0, 0.2) too.", "Electrons, whose edge lies at the zone-boundary point k = (0, 0, 0.5): 56 mₑ along a, 56 along b and 2600 normal to the ab plane, with a harmonic mean of 84. Their band comes within 0.02 eV of that edge at a point near k = (0.04, 0, 0.2), where the gap counts as direct. Their density-of-states mass, with all bands and valleys, is 24.7 mₑ. At the edge's own wavevector, the next band lies 0.06 eV higher. Among the states within 0.1 eV of the edge, that vertical distance falls to zero.", "Holes, whose edge lies at a point near k = (0.04, 0, 0.2): 2.63 mₑ along a, 3.24 along b and 130 normal to the ab plane, with a harmonic mean of 4.31. Their density-of-states mass, with all bands and valleys, is 5.92 mₑ. At the edge's own wavevector, the next band lies 1.29 eV lower. Among the states within 0.1 eV of the edge, that vertical distance falls to about 1.16 eV.", "HSE06 puts the conduction bottom at Γ, so the electrons' masses may differ from these.", "HSE06 puts the valence top at Γ, so the holes' masses may differ from these.", "The gap of these bands, 0.49 eV, is well under HSE06's with spin–orbit coupling, 1.08, so their edges may be other states than the real ones, or have other shapes.", "The conduction band may be cerium's 4f, which r²SCAN misplaces.", "The remaining notes are on the crystal's structure and ground state.", "In r²SCAN+rVV10, a gap as narrow as this crystal's is often half the real one, or less.", "Its Ce comes out tetravalent, with no moment, which is doubtful in a compound without N, O, F or Cl: in our tests Ce was trivalent in all 30 such compounds that had a gap and a measured structure, though most of their formulas ask for that. So the real crystal, if it exists, may have moments on Ce, and then a narrower gap or none, whatever the method's usual error."], "on_the_method": {"known_error": "We have no test on bands as narrow as its electrons' and holes', whose masses depend strongly on the functional, and whose real carriers often hop as small polarons."}}, "run_times": {"this_property": ["r²SCAN+rVV10 single point with band energies, 4 runs (11 atoms, 80 k-points): from 11 s (bands at 55 k-points) to 34 s (bands at 320 k-points) on 16 vCPUs (Intel Xeon), summing to 91 s.", "r²SCAN+rVV10 single point with band energies (11 atoms, 80 k-points, bands at 1 k-point): 9 s on 4 vCPUs (AMD EPYC).", "BoltzTraP2, band interpolation and Boltzmann transport (11 atoms, 14 bands, 305 irreducible k-points): 9 s on 4 vCPUs (Intel Xeon).", "Together these used 25 vCPU-minutes."]}}